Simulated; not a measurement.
{"formula": "CeO2", "space_group": "Fm-3m", "property": "an insulator's optical gap, which is its quasiparticle gap less the exciton's binding", "method": {"name": "G₀W₀ with the Bethe–Salpeter equation, starting from the crystal as relaxed in r²SCAN", "program": "dft", "as_run": ["Optical gap by G₀W₀ and the Bethe–Salpeter equation, in the DFT code, from r²SCAN's states on its structure from r²SCAN. Spin–orbit coupling, phonons and the ions' screening are left out."], "by_quantity": ["optical gap: G₀W₀ and the Bethe–Salpeter equation, for the lowest exciton, which may be dark or indirect; estimated for the indirect exciton, with the direct one at 2.91 eV"], "in_general": "The lowest singlet exciton's binding energy is taken off G₀W₀'s gap from r²SCAN. Spin–orbit coupling, phonons and the ions' screening are left out. The result missed 45 measured optical gaps above 3 eV by 0.4 eV on average, against HSE06's 0.8. It averaged 0.3 eV too low above 5 eV. Those tests extrapolated the basis, where this calculation takes the DFT code's correction for it, and their errors needn't hold where compact d or f levels form a band edge. The DFT code calculates the quasiparticle levels and solves the equation. Our own scripts extrapolate both in k-points, apply the DFT code's correction for the incomplete basis, subtract the binding from the gap, and use the Wannier–Mott formula for an exciton that is too wide.", "caveats": ["No parameter was fitted to measurement, but r²SCAN is G₀W₀'s usual start here because it came nearest to measured gaps in tests, which may have included this crystal."]}, "notes": ["Optical gap by G₀W₀ and the Bethe–Salpeter equation, in the DFT code, from r²SCAN's states on its structure from r²SCAN. Spin–orbit coupling, phonons and the ions' screening are left out."], "caution": "Some of these results are doubtful; see the notes after them.", "values": {"optical_gap_by_G₀W₀_and_the_Bethe–Salpeter_equation_in_eV": "2.8 (estimated for the indirect exciton, with the direct one at 2.91 eV)", "energy_of_the_lowest_direct_exciton_by_G₀W₀_and_the_Bethe–Salpeter_equation_in_eV": 2.91, "excess_of_the_least_direct_gap_over_the_band_gap_by_G₀W₀_before_the_exciton_in_eV": 0.1, "binding_energy_of_the_exciton_that_the_optical_gap_counts_in_eV": 0.45, "band_gap_by_G₀W₀_before_the_exciton_in_eV": 3.25, "is_found_to_have_a_dark_or_weak_lowest_exciton_with_no_bright_line_within_0.4_eV_(counted_as_no_if_its_brightness_isn't_calculated)": false}, "structure": {"cell": {"a": 5.438}, "sites": [["Ce", "4a", 0, 0, 0], ["O", "8c", 0.25, 0.25, 0.25]], "relaxed_in": "r²SCAN", "starting_structure": "a measured one from the Crystallography Open Database"}, "notes_on_the_results": {"notes": ["Band gap by G₀W₀: 3.25 eV, indirect, from a point near k = (0.5, 0.5, 0) to L. The least direct gap is 3.36 eV, at a point near k = (0.55, 0.55, 0). Here k is in the reciprocal axes of the conventional cell.", "On r²SCAN's bands, all moved by one shift, the equation binds the lowest singlet exciton by 0.45 eV below the least direct gap, with an electronic permittivity of 6.58 in the random-phase approximation, after numerical corrections to the 0.44 and 0.44 eV that meshes of 216 and 512 k-points give. On G₀W₀'s own levels, by a run on a coarse mesh, that becomes 0.45 eV.", "The lowest singlet is dark, with an oscillator strength under 0.0001 per nm³. It sets the optical gap all the same, since it can still absorb a little, by itself or with a phonon. The first bright line lies about 77 meV above it.", "Optical gap: 2.80 eV, with a numerical error of about 0.25 eV. That error's share from the basis isn't measured for this crystal, but is taken as 40% of G₀W₀'s correction for it, and at least 0.25 eV. The optical gap is an estimate of the indirect exciton's energy. Only the direct exciton is calculated, which lies at 2.91 eV, and the indirect one is taken to be bound as strongly. A compact exciton gains less from an indirect gap, so the real edge may lie somewhat higher. Light makes an indirect exciton only with a phonon, so absorption begins weakly.", "A quasiparticle at the edge has a weight of only 0.59, so one step of GW is unreliable.", "The compact f levels of Ce converge very slowly with the basis in GW, so where they form a band edge, the gap rests on the DFT code's correction for that basis, and may be off by a few tenths of an eV. An empty f level of Ce may form the conduction bottom."], "on_the_method": {"caveats": ["The optical gap is an estimate of the indirect exciton's energy.", "The compact f levels of Ce converge very slowly with the basis in GW, so where they form a band edge, the gap rests on the DFT code's correction for that basis, and may be off by a few tenths of an eV. An empty f level of Ce may form the conduction bottom."], "uncertainty_of_the_calculation": {"optical gap": "0.25 eV"}}}, "run_times": {"this_calculation": ["G₀W₀@r²SCAN quasiparticle energies with their ground state, 2 runs (3 atoms, 103 bands, 100 eV screening cutoff): 29 s (4×4×4 k-mesh) and 84 s (128 k-points) on 4 vCPUs (Intel Xeon).", "G₀W₀@r²SCAN quasiparticle energies without the basis correction, with their ground state (3 atoms, 128 k-points, 103 bands, 100 eV screening cutoff): 14 s on 4 vCPUs (Intel Xeon).", "G₀W₀@r²SCAN quasiparticle energies with the basis correction, with their ground state (3 atoms, 128 k-points, 101 bands, 101 eV screening cutoff): 15 s on 4 vCPUs (Intel Xeon).", "r²SCAN single point with band energies, 4 runs (3 atoms): from 3 s (1,024 k-points, bands at 53 k-points) to 4 s (6×6×6 k-mesh, bands at 8 k-points) on 4 vCPUs (Intel Xeon), summing to 13 s.", "r²SCAN DFPT permittivity and Born charges with their ground state (3 atoms, 8×8×8 k-mesh, 8×8×8 k-mesh for the field's response in a reduced basis, 12×12×12 k-mesh for the sum of the electric susceptibility): 22 s on 4 vCPUs (Intel Xeon).", "BSE@r²SCAN singlet and triplet excitons with their ground state and RPA screening, 5 runs (3 atoms): from 2 s (5×5×5 k-mesh, 5 valence and 7 conduction bands, 32 empty bands in the screening, 50 eV screening cutoff) to 20 s (8×8×8 k-mesh, 5 valence and 7 conduction bands, 32 empty bands in the screening, 50 eV screening cutoff) on 16 vCPUs, summing to 40 s.", "BSE@G₀W₀@r²SCAN singlet exciton with its quasiparticle energies and ground state (3 atoms, 6×6×6 k-mesh, 5 valence and 7 conduction bands, 91 empty bands in the screening, 100 eV screening cutoff): 30 s on 16 vCPUs (AMD EPYC).", "Together these used 30 vCPU-minutes."]}}